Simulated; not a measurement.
{"material": "Au(111) on SnO₂(110) (rutile structure)", "family": "metal films on oxides and halides", "design": {"metal": "Au(111)", "substrate": "SnO2(110)"}, "interface": "Au(111) on SnO₂(110) (rutile structure)", "metal_structure": "fcc", "model": "A clean film on a clean face, at 0 K. It is strained to a common cell with at least six of its atoms to a layer, and never to a smaller one or a multiple of that, even where the two lattices match, so it usually meets the face at many different sites. The work of adhesion is the work to part them, or twice the metal's surface energy if that is less. The contact angle follows from it by the Young–Dupré equation.", "method": "r²SCAN+rVV10 with PAW at 450 eV, in the DFT code. The learned potential PET-MAD searched for the face's reconstruction and the film's placing, and DFT relaxed the lowest that it found, with the ceramic's lower half held and the film's outer layers rigid. There is no dipole correction. Each material's crystal and surface energy, and an insulator's band edges, were calculated once beforehand, and aren't among this design's timed runs.", "check_against_measurements": {"summary": "The work of adhesion was compared with published wetting, mostly read at second hand (Harding 1970, Ogino 1973, Li 1992, Gladkikh 2015, and others). Nearly all is of liquid drops, whose works were divided by 0.78, the median ratio of the liquids' measured tensions to the calculated surface energies. On 46 pairs, changes were 0.73 J/m² off, against 0.84 for predicting none, but changes of substrate alone were no better than predicting none, and Fe, Co and Ni on silica came out about 1 J/m² too low. So the least change is supported only for a change of metal. A single contact angle, fitted to all pairs, does better, at 0.60. Pairs that reacted in the laboratory were left out, though some are allowed here, such as Ti on MgO. The angle was not scored, and the height and the barrier are unchecked. Three pairs that were found later, on Y₂O₃ and BaTiO₃, were missed by 0.4 to 0.6 J/m², and leave those figures nearly as they are. Only 16 of the listed crystals were compared, so the rest are unchecked, as are films of Sb, Bi and compounds.", "properties": {"work of adhesion": {"bar": "missed, with an error in a change of 0.73 J/m² where at most 0.45 was allowed, and 73% of signs right where 80% were needed", "least_change_taken_as_resolved": "0.8 J/m²"}}, "failed": {"a work of adhesion's change between two substrates": "an error in a change of 0.68 J/m², against a bar of 0.45 and 0.60 for predicting no change"}}, "warnings": ["A barrier below about 1 eV may be no barrier at all, since r²SCAN's Fermi level stops near its own conduction edge, which lies up to 0.8 eV below HSE06's."], "work_of_adhesion_J_per_m2": 1.07, "work_to_part_J_per_m2": 1.07, "work_to_part_before_sides_relax_J_per_m2": 1.43, "work_to_part_by_PET_MAD_J_per_m2": 0.43, "given_back_as_sides_relax_J_per_m2": {"film": 0.09, "ceramic": 0.27}, "contact_angle_degrees": 97, "metal_surface_energy_J_per_m2": 1.22, "ceramic_surface_energy_mean_of_both_faces_J_per_m2": 1.61, "first_layer_above_highest_ceramic_atom_angstrom": 1.96, "first_layer_to_nearest_ceramic_atom": {"Au–O": {"least_angstrom": 2.23, "mean_angstrom": 2.8, "film_atoms": 12, "film_atoms_near_the_least": 4, "near_means_within_angstrom": 0.35}, "Au–Sn": {"least_angstrom": 2.84, "mean_angstrom": 3.46, "film_atoms": 12, "film_atoms_near_the_least": 2, "near_means_within_angstrom": 0.35}}, "in_the_top_angstrom_of_a_cell_of_the_bare_face": "1 O", "area_angstrom2": 85.8, "film_principal_strains": [0.0154, -0.0323], "angle_as_laid_between_film_shortest_in_plane_bond_and_face_shortest_repeat_degrees": 22.8, "k_mesh": [4, 2, 1], "electron_barrier_with_HSE06_edges_eV": 0.01, "ceramic_HSE06_gap_on_its_mesh_eV": 2.92, "barrier_range_over_the_middle_atoms_eV": 1.37, "barrier_definition": "The bulk's HSE06 conduction edge, lined up on the electrostatic potential at the slab's middle atoms, less the slab's r²SCAN+rVV10 Fermi level. The range is the span of those atoms' line-ups. That span is between single sites of a thin, relaxed slab, and isn't the mean's error. In 173 test designs the innermost atoms alone moved the mean by at most about 0.25 eV.", "bulk_HSE06_and_r2SCAN_edges_seconds_on_16_CPUs": 33, "structure_relaxed_by_PET_MAD": {"cell_angstrom": [[-6.712, 3.197, 0.0], [-6.712, -9.592, 0.0], [0.0, 0.0, 29.657]], "elements": ["O", "O", "O", "O", "Sn", "Sn", "Sn", "Sn", "Sn", "Sn", "Sn", "Sn", "O", "O", "O", "O", "O", "O", "O", "O", "O", "O", "O", "O", "O", "O", "O", "O", "Sn", "Sn", "Sn", "Sn", "Sn", "Sn", "Sn", "Sn", "O", "O", "O", "O", "O", "O", "O", "O", "O", "O", "O", "O", "O", "O", "O", "O", "Sn", "Sn", "Sn", "Sn", "Sn", "Sn", "Sn", "Sn", "O", "O", "O", "O", "O", "O", "O", "O", "O", "O", "O", "O", "Au", "Au", "Au", "Au", "Au", "Au", "Au", "Au", "Au", "Au", "Au", "Au", "Au", "Au", "Au", "Au", "Au", "Au", "Au", "Au", "Au", "Au", "Au", "Au", "Au", "Au", "Au", "Au", "Au", "Au", "Au", "Au", "Au", "Au", "Au", "Au", "Au", "Au", "Au", "Au", "Au", "Au", "Au", "Au", "Au", "Au", "Au", "Au"], "positions_angstrom": [[-10.069, -6.395, 5.5], [-10.069, -3.197, 5.5], [-3.357, -0.0, 5.5], [-3.357, -3.197, 5.5], [-6.712, -6.395, 6.886], [-6.712, -3.198, 6.886], [-0.0, -0.0, 6.886], [-6.712, -0.0, 6.886], [-10.068, -4.796, 6.672], [-3.356, -4.796, 6.672], [-3.356, 1.599, 6.672], [-3.356, -1.599, 6.672], [-12.18, -4.796, 6.657], [-5.468, -4.796, 6.657], [-5.468, 1.598, 6.657], [-5.468, -1.599, 6.657], [-7.956, -4.796, 6.657], [-7.956, -1.599, 6.657], [-7.956, -7.994, 6.657], [-1.244, -1.599, 6.657], [-10.067, -6.395, 8.12], [-10.067, -3.198, 8.12], [-3.355, -0.0, 8.12], [-3.355, -3.198, 8.12], [-6.712, -6.395, 8.879], [-6.712, -3.197, 8.879], [-0.0, 0.0, 8.879], [-6.712, 0.0, 8.879], [-10.068, -6.395, 10.178], [-10.068, -3.197, 10.178], [-3.356, 0.0, 10.178], [-3.356, -3.197, 10.178], [-6.712, -4.796, 10.178], [-6.712, -1.599, 10.178], [-6.712, -7.994, 10.178], [-6.712, 1.599, 10.178], [-8.764, -4.796, 10.178], [-8.764, -1.599, 10.178], [-8.764, -7.994, 10.178], [-2.052, -1.599, 10.178], [-11.371, -4.796, 10.178], [-4.66, -4.796, 10.178], [-4.66, 1.599, 10.178], [-4.66, -1.599, 10.178], [-6.704, -6.388, 11.559], [-6.712, -3.197, 11.466], [-0.002, -0.0, 11.448], [-6.718, -0.006, 11.561], [-10.042, -6.393, 12.235], [-10.045, -3.185, 12.25], [-3.368, -0.0, 12.237], [-3.365, -3.205, 12.251], [-6.673, -6.41, 13.662], [-6.705, -3.196, 13.45], [0.005, 0.003, 13.434], [-6.73, 0.02, 13.665], [-10.038, -4.802, 13.558], [-3.347, -4.794, 13.605], [-3.349, 1.6, 13.549], [-3.37, -1.591, 13.563], [-12.114, -4.851, 13.569], [-5.418, -4.75, 13.672], [-5.427, 1.641, 13.594], [-5.446, -1.619, 13.668], [-7.963, -4.774, 13.669], [-7.988, -1.639, 13.684], [-7.981, -8.027, 13.606], [-1.295, -1.54, 13.584], [-10.016, -6.414, 14.831], [-10.11, -3.235, 14.841], [-3.4, 0.023, 14.832], [-3.3, -3.161, 14.847], [-12.041, -6.457, 16.829], [-15.914, -3.513, 16.944], [-13.179, -3.718, 16.48], [-13.587, -9.027, 16.478], [-17.557, -5.999, 16.949], [-14.726, -6.264, 16.841], [-15.278, -11.327, 17.03], [-19.236, -8.402, 16.915], [-16.363, -8.715, 16.997], [-17.091, -13.61, 16.999], [-20.934, -10.733, 16.896], [-18.177, -11.003, 17.035], [-13.302, -5.504, 19.287], [-10.525, -5.763, 19.314], [-14.432, -2.877, 19.291], [-14.933, -7.906, 19.284], [-12.167, -8.184, 19.24], [-16.08, -5.228, 19.314], [-16.634, -10.309, 19.412], [-13.813, -10.538, 19.371], [-17.735, -7.634, 19.343], [-18.377, -12.728, 19.366], [-15.54, -12.989, 19.39], [-19.457, -10.04, 19.412], [-14.592, -4.517, 21.79], [-11.796, -4.784, 21.79], [-8.999, -5.05, 21.79], [-16.27, -6.915, 21.79], [-13.474, -7.182, 21.79], [-10.677, -7.448, 21.79], [-17.948, -9.313, 21.79], [-15.152, -9.58, 21.79], [-12.355, -9.846, 21.79], [-19.626, -11.711, 21.79], [-16.83, -11.978, 21.79], [-14.033, -12.244, 21.79], [-11.982, -6.471, 24.157], [-15.898, -3.54, 24.157], [-13.101, -3.807, 24.157], [-13.66, -8.869, 24.157], [-17.575, -5.938, 24.157], [-14.779, -6.205, 24.157], [-15.338, -11.267, 24.157], [-19.253, -8.336, 24.157], [-16.457, -8.603, 24.157], [-17.016, -13.665, 24.157], [-20.931, -10.734, 24.157], [-18.135, -11.001, 24.157]]}, "structure_relaxed_by_DFT": {"cell_angstrom": [[-6.712, 3.197, 0.0], [-6.712, -9.592, 0.0], [0.0, 0.0, 29.657]], "elements": ["O", "O", "O", "O", "Sn", "Sn", "Sn", "Sn", "Sn", "Sn", "Sn", "Sn", "O", "O", "O", "O", "O", "O", "O", "O", "O", "O", "O", "O", "O", "O", "O", "O", "Sn", "Sn", "Sn", "Sn", "Sn", "Sn", "Sn", "Sn", "O", "O", "O", "O", "O", "O", "O", "O", "O", "O", "O", "O", "O", "O", "O", "O", "Sn", "Sn", "Sn", "Sn", "Sn", "Sn", "Sn", "Sn", "O", "O", "O", "O", "O", "O", "O", "O", "O", "O", "O", "O", "Au", "Au", "Au", "Au", "Au", "Au", "Au", "Au", "Au", "Au", "Au", "Au", "Au", "Au", "Au", "Au", "Au", "Au", "Au", "Au", "Au", "Au", "Au", "Au", "Au", "Au", "Au", "Au", "Au", "Au", "Au", "Au", "Au", "Au", "Au", "Au", "Au", "Au", "Au", "Au", "Au", "Au", "Au", "Au", "Au", "Au", "Au", "Au"], "positions_angstrom": [[-10.069, -6.395, 5.5], [-10.069, -3.197, 5.5], [-3.357, 0.0, 5.5], [-3.357, -3.197, 5.5], [-6.712, -6.395, 6.886], [-6.712, -3.198, 6.886], [-0.0, -0.0, 6.886], [-6.712, -0.0, 6.886], [-10.068, -4.796, 6.672], [-3.356, -4.796, 6.672], [-3.356, 1.599, 6.672], [-3.356, -1.599, 6.672], [-12.18, -4.796, 6.657], [-5.468, -4.796, 6.657], [-5.468, 1.598, 6.657], [-5.468, -1.599, 6.657], [-7.956, -4.796, 6.657], [-7.956, -1.599, 6.657], [-7.956, -7.994, 6.657], [-1.244, -1.599, 6.657], [-10.067, -6.395, 8.12], [-10.067, -3.198, 8.12], [-3.355, -0.0, 8.12], [-3.355, -3.198, 8.12], [-6.712, -6.395, 8.879], [-6.712, -3.197, 8.879], [-0.0, 0.0, 8.879], [-6.712, 0.0, 8.879], [-10.068, -6.395, 10.178], [-10.068, -3.197, 10.178], [-3.356, 0.0, 10.178], [-3.356, -3.197, 10.178], [-6.712, -4.796, 10.178], [-6.712, -1.599, 10.178], [-6.712, -7.994, 10.178], [-6.712, 1.599, 10.178], [-8.764, -4.796, 10.178], [-8.764, -1.599, 10.178], [-8.764, -7.994, 10.178], [-2.052, -1.599, 10.178], [-11.371, -4.796, 10.178], [-4.66, -4.796, 10.178], [-4.66, 1.599, 10.178], [-4.66, -1.599, 10.178], [-6.704, -6.388, 11.526], [-6.712, -3.198, 11.47], [-0.003, 0.0, 11.456], [-6.717, -0.009, 11.528], [-10.039, -6.395, 12.21], [-10.048, -3.189, 12.222], [-3.374, -0.004, 12.211], [-3.367, -3.211, 12.223], [-6.682, -6.414, 13.636], [-6.708, -3.202, 13.476], [-0.002, -0.001, 13.469], [-6.726, 0.014, 13.641], [-10.049, -4.806, 13.536], [-3.349, -4.799, 13.579], [-3.355, 1.598, 13.527], [-3.367, -1.597, 13.536], [-12.115, -4.846, 13.533], [-5.415, -4.764, 13.649], [-5.423, 1.63, 13.562], [-5.435, -1.621, 13.64], [-7.978, -4.787, 13.641], [-7.996, -1.637, 13.659], [-7.996, -8.02, 13.575], [-1.302, -1.557, 13.544], [-10.045, -6.416, 14.803], [-10.11, -3.237, 14.807], [-3.387, 0.016, 14.794], [-3.301, -3.167, 14.812], [-12.012, -6.491, 16.712], [-15.882, -3.567, 16.876], [-13.138, -3.787, 16.426], [-13.574, -9.034, 16.429], [-17.526, -6.033, 16.882], [-14.689, -6.305, 16.702], [-15.255, -11.35, 16.915], [-19.224, -8.437, 16.78], [-16.364, -8.74, 16.92], [-17.038, -13.654, 16.93], [-20.904, -10.774, 16.748], [-18.163, -11.052, 16.924], [-13.284, -5.498, 19.13], [-10.515, -5.787, 19.179], [-14.408, -2.868, 19.161], [-14.913, -7.904, 19.147], [-12.147, -8.18, 19.118], [-16.056, -5.249, 19.182], [-16.626, -10.344, 19.247], [-13.8, -10.517, 19.203], [-17.726, -7.661, 19.201], [-18.364, -12.737, 19.226], [-15.515, -13.004, 19.228], [-19.449, -10.024, 19.234], [-14.622, -4.495, 21.575], [-11.825, -4.761, 21.575], [-9.029, -5.028, 21.575], [-16.3, -6.893, 21.575], [-13.503, -7.159, 21.575], [-10.707, -7.426, 21.575], [-17.978, -9.291, 21.575], [-15.181, -9.557, 21.575], [-12.385, -9.824, 21.575], [-19.656, -11.689, 21.575], [-16.859, -11.956, 21.575], [-14.063, -12.222, 21.575], [-12.012, -6.449, 23.942], [-15.927, -3.518, 23.942], [-13.13, -3.784, 23.942], [-13.69, -8.847, 23.942], [-17.605, -5.916, 23.942], [-14.808, -6.182, 23.942], [-15.368, -11.245, 23.942], [-19.283, -8.314, 23.942], [-16.486, -8.58, 23.942], [-17.046, -13.643, 23.942], [-20.961, -10.712, 23.942], [-18.164, -10.978, 23.942]]}, "run_times": ["search of a film's placings with PET-MAD (120 atoms): 76 s on 16 vCPUs (Intel Xeon).", "r²SCAN+rVV10 relaxation of a slab, 5 runs (48 to 120 atoms): 40 to 280 s each on 16 vCPUs (AMD EPYC, Intel Xeon).", "r²SCAN+rVV10 levels of a slab (120 atoms): 82 s on 16 vCPUs (AMD EPYC)."]}